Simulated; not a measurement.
{"formula": "Ba2IrO5", "space_group": "Pnma", "property": "magnetic ordering temperature, exchange couplings and magnons", "method": {"name": "r²SCAN linear response, with a classical Monte Carlo", "program": "The DFT code and UppASD 6.0.2", "known_error": "On insulators it came within a fifth of the measured ordering temperature for 10 of 16 in our first test, but within a quarter for only 3 of 11 in a second, where it gave 0.5 to 5 times the measured one."}, "notes": ["The spins are turned slightly, with all the electrons free to relax, and the energy is mapped on E = −Σ J e·e over pairs of unit vectors, so a positive J favours parallel spins.", "The magnons are from linear spin-wave theory without anisotropy.", "The response is on a k-mesh of 64 points, with 332 empty bands and a smearing of 0.05 eV.", "The Curie–Weiss temperature is much rougher than an ordering temperature, and can have the wrong sign where couplings compete.", "A coupling's neighbours are the number of such pairs that an atom of its first site has, on average.", "With the same couplings, quantum spins S would have mean-field and Curie–Weiss temperatures (S + 1)/S times as large as these classical ones.", "An element's sites are numbered as they come in the structure.", "The values leave out spin–orbit coupling.", "The remaining notes are on the crystal's structure and ground state.", "With spin–orbit coupling a gap in r²SCAN is usually too narrow, so it needn't be nearer the real one than the gap without.", "The magnetic orders were compared without spin–orbit coupling, which is strong on Ir, and can change which is lowest.", "r²SCAN can choose the wrong magnetic order, or give one to a crystal that really has none."], "caution": "The crystal's structure or ground state is in some doubt; see the notes after the results.", "structure": {"cell": {"a": 7.348, "b": 5.684, "c": 11.553}, "sites": [["Ba", "4c", 0.0165, 0.25, 0.2128], ["Ba", "4c", 0.3358, 0.25, 0.9202], ["Ir", "4c", 0.3307, 0.25, 0.5637], ["O", "4a", 0, 0, 0], ["O", "4c", 0.2077, 0.25, 0.4127], ["O", "4c", 0.4752, 0.25, 0.6985], ["O", "8d", 0.1803, 0.0092, 0.6182]], "relaxed_in": "r²SCAN", "starting_structure": "a calculated one from the Alexandria database"}, "values": {"neel_temperature_K": 77, "mean_field_temperature_K": 166, "curie_weiss_temperature_K": -261, "model_keeps_the_order": true, "magnon_bandwidth_meV": 33, "fastest_magnon_speed_km_per_s": 17, "slowest_magnon_speed_km_per_s": 3.0, "mean_spins_with_what_they_induce_μB": {"Ir": 2.76}, "chief_couplings": [{"pair": "Ir–Ir", "distance_Å": 4.05, "neighbours": 2, "spins": "opposed", "J_meV": -21.1}, {"pair": "Ir–Ir", "distance_Å": 5.66, "neighbours": 2, "spins": "parallel", "J_meV": 1.3}, {"pair": "Ir–Ir", "distance_Å": 5.68, "neighbours": 2, "spins": "parallel", "J_meV": -6.7}, {"pair": "Ir–Ir", "distance_Å": 5.82, "neighbours": 2, "spins": "opposed", "J_meV": -4.7}, {"pair": "Ir–Ir", "distance_Å": 6.55, "neighbours": 4, "spins": "opposed", "J_meV": -0.7}]}, "ground_state": {"method": "r²SCAN", "program": "dft", "energy_above_hull_meV_per_atom": 0, "magnetic_order": "antiferromagnetic"}, "notes_on_the_results": {"notes": ["In this calculation it is an insulator. The moments on O2 (0.18 μB), O3 (0.26 μB) and O4 (0.25 μB) count as induced, and not as spins.", "All of one atom's couplings add up to: Ir +42.9 meV. In such a sum each counts as positive where it favours this order. The model fades them out between 7 and 14 Å, and each sum is of the faded ones, though the chief couplings are given whole. In the model, parallel spins lie 55 meV per spin above this order, with the structure held.", "In the model this order is stable against every small turn, so no spiral, canting or other order lies lower.", "The remaining notes are on the crystal's structure and ground state.", "The ground state's band edges weren't searched for again with spin–orbit coupling, so its gap with that may be too wide.", "Without a U, the gap in r²SCAN of a compound with moments on an open d shell can be several times too narrow."]}, "run_times": {"this_property": ["r²SCAN single point (32 atoms, 36 k-points, spin-polarised, light settings): 17 s on 16 vCPUs (AMD EPYC).", "r²SCAN single point with exchange couplings (32 atoms, 64 k-points, spin-polarised): 12 min on 16 vCPUs (AMD EPYC).", "UppASD, classical Heisenberg Monte Carlo temperature scan with the model's ground state and spin waves (4 spins and 196 couplings per cell, supercells of some thousands of spins): 20 s on 16 vCPUs (AMD EPYC).", "Together these used 3.3 vCPU-hours."]}}